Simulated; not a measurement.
{"formula": "Mg2VN3", "space_group": "C2/c", "property": "electric field gradients and quadrupole couplings", "method": {"name": "r²SCAN", "program": "dft", "known_error": "In our tests on 74 crystals, 83 quadrupole couplings of various elements lay typically 10% from the measured ones, and within 25% four times in five, though small ones can be far off."}, "notes": ["The gradients are for atoms at rest. Vzz is the tensor's principal value of largest size. A coupling is the size of eQVzz/h, for the isotope's tabulated quadrupole moment Q (Stone, IAEA, INDC(NDS)-0833, 2021). A site's number counts its element's sites in the structure's order."], "caution": "Some of these results are doubtful; see the notes after them.", "structure": {"cell": {"a": 9.304, "b": 5.967, "c": 5.461, "beta": 118.22}, "sites": [["Mg", "8f", 0.1669, 0.0834, 0.0819], ["V", "4e", 0, 0.4157, 0.25], ["N", "4e", 0, 0.117, 0.25], ["N", "8f", 0.1505, 0.4347, 0.0602]], "relaxed_in": "r²SCAN", "starting_structure": "a guess, made by putting other elements into another crystal's structure, and relaxing or resizing it with learned potentials"}, "values": {"sites": {"Mg": {"Vzz_1e21_V_per_m2": -0.092, "asymmetry": 0.54, "isotope": "25Mg", "quadrupole_coupling_size_MHz": 0.442, "highest_NQR_line_MHz": 0.126}, "V": {"Vzz_1e21_V_per_m2": 7.52, "asymmetry": 0.01, "Vzz_axis": "at 90° to its shortest bond (to N)", "isotope": "51V", "quadrupole_coupling_size_MHz": 9.46, "highest_NQR_line_MHz": 2.03}, "N1": {"Vzz_1e21_V_per_m2": 0.89, "asymmetry": 0.25, "isotope": "14N", "quadrupole_coupling_size_MHz": 0.441, "highest_NQR_line_MHz": 0.358}, "N2": {"Vzz_1e21_V_per_m2": 1.77, "asymmetry": 0.81, "isotope": "14N", "quadrupole_coupling_size_MHz": 0.876, "highest_NQR_line_MHz": 0.834}}}, "ground_state": {"method": "r²SCAN", "program": "dft", "energy_above_hull_meV_per_atom": 21, "magnetic_order": "none"}, "notes_on_the_results": {"notes": ["By Löwdin's projections, V's d orbitals hold 3.44 electrons, and dxy + dx²−y² − (dxz + dyz)/2 − dz² is +0.23, with z along the axis of Vzz. These counts move charge from anions to cations, so they compare only between sites with like neighbours, and to about 0.03 electron. A positive imbalance makes Vzz more positive, but uneven p orbitals, which aren't counted, often outweigh it.", "Where the asymmetry is near 1, Vzz's sign and axis say little.", "The remaining notes are on the crystal's structure and ground state.", "The crystal lies 21 meV per atom above another structure of this formula, one from the Materials Project in space group Cmc2_1.", "At its size, the gap in r²SCAN is typically 20 to 40% too narrow, by our tests, and can be under half the real one."]}, "run_times": {"this_property": ["r²SCAN single point with electric field gradients (12 atoms, 294 k-points): 13 s on 4 vCPUs (AMD EPYC).", "r²SCAN single point (12 atoms, 294 k-points): 21 s on 4 vCPUs (AMD EPYC).", "Together these used 2.3 vCPU-minutes."]}}